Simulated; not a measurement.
{"formula": "Ba4AsSBr2", "space_group": "P2/m", "property": "relaxed structure and formation energy", "method": {"name": "r²SCAN+rVV10", "program": "dft"}, "notes": ["A learned potential took the relaxation's first steps, and DFT finished it. No distortion of lower symmetry was looked for, except any that an order of spins or orbitals brings, so the crystal may be unstable against one.", "The hull is built from a list of measured and predicted phases of these elements, in the same method. Most of those were relaxed by a learned potential and then loosely by DFT, which in a few left the potential's cell as it was.", "The states at the Fermi level are averaged over about 0.1 eV.", "A label such as Ba1 counts that element's sites, in the structure's order.", "Our list of phases has no other structure of this formula, so none was compared."], "structure": {"cell": {"a": 8, "b": 4.651, "c": 8.117, "beta": 109.39}, "sites": [["Ba", "2m", 0.2598, 0, 0.7771], ["Ba", "2n", 0.2432, 0.5, 0.2255], ["As", "1a", 0, 0, 0], ["S", "1e", 0.5, 0.5, 0], ["Br", "1f", 0, 0.5, 0.5], ["Br", "1g", 0.5, 0, 0.5]], "relaxed_in": "r²SCAN+rVV10", "before_relaxation": {"source": "a calculated one from the Alexandria database", "space_group": "P2/m", "cell": {"a": 8.095, "b": 4.701, "c": 8.296, "beta": 109.14}, "sites": [["Ba", "2m", 0.261, 0, 0.7812], ["Ba", "2n", 0.2417, 0.5, 0.2221], ["As", "1a", 0, 0, 0], ["S", "1e", 0.5, 0.5, 0], ["Br", "1f", 0, 0.5, 0.5], ["Br", "1g", 0.5, 0, 0.5]]}}, "values": {"formation_energy_eV_per_atom": -2.054, "energy_above_hull_meV_per_atom": 0, "cohesive_energy_eV_per_atom": 4.3, "band_gap_eV": 0.0, "states_at_fermi_level_per_eV_per_atom": 0.3, "unenhanced_sommerfeld_coefficient_mJ_per_K2_per_mol_of_atoms": 0.7, "density_g_per_cm3": 4.76, "volume_Å3_per_atom": 35.61, "magnetic_order": "none", "dimensions_of_bonding": 3, "is_polar": false, "nearest_neighbours_Å": {"Ba–S": 3.17, "Ba–As": 3.18, "Ba–Br": 3.4}, "neighbours": {"Ba1": "2 S at 3.17 Å, 1 As at 3.18 Å and 3 Br (1 at 3.41 and 2 at 3.42 Å) [BaS₂AsBr₃ octahedron, angles 85 to 94°]", "Ba2": "1 S at 3.17 Å, 2 As at 3.19 Å and 3 Br (2 at 3.40 and 1 at 3.41 Å) [BaSAs₂Br₃ octahedron, angles 86 to 94°]", "As": "6 Ba (2 at 3.18 and 4 at 3.19 Å)", "S": "6 Ba at 3.17 Å", "Br1": "6 Ba (2 at 3.41 and 4 at 3.42 Å)", "Br2": "6 Ba (4 at 3.40 and 2 at 3.41 Å)"}, "lowest_mixture_of_other_formulas": [{"formula": "Ba6As2SBr3", "space_group": "C2/m", "share_of_atoms": 0.75, "formation_energy_eV_per_atom": -2.006, "structure_is_from": "Alexandria"}, {"formula": "Ba2SBr", "space_group": "R-3m", "share_of_atoms": 0.25, "formation_energy_eV_per_atom": -2.198, "structure_is_from": "Alexandria"}], "energy_above_that_mixture_meV_per_atom": 0}, "notes_on_the_results": {"notes": ["Through its 1 As, 2 S and 3 Br, Ba1 shares edges with 12 Ba, and corners with 6 Ba (Ba–S/As/Br–Ba 180°). Through its 2 As, 1 S and 3 Br, Ba2 shares edges with 12 Ba, and corners with 6 Ba (Ba–S/As/Br–Ba 180°).", "The formation energy is relative to bcc Ba, grey As, orthorhombic S₈ and solid Br₂.", "The relaxed crystal is itself among the listed phases, one from Alexandria.", "No moments survive from a start with parallel spins. The first, coarse run had moments, which died in the relaxation."], "on_the_method": {"known_error": "On compounds with a large volume per atom in our tests, it missed measured formation enthalpies by 0.06 eV per atom and volumes by 1.7% on average. Its competing phases and elements may have used any of our builds. Put on one zero, their energies agreed within 0.13 meV per atom in nine of ten, but about one magnetic run in fifty ended in another state."}}, "run_times": {"relaxation_and_ground_state": ["The learned potential PET-MAD, first guess at the structure, which DFT may not use (8 atoms): 17 s on 4 vCPUs (AMD EPYC).", "r²SCAN+rVV10 single point, 3 runs (8 atoms): from 18 s (32 k-points, spin-polarised) to 28 s (120 k-points, light settings) on 4 vCPUs, summing to 65 s.", "r²SCAN+rVV10 relaxation, 2 runs (8 atoms): 39 s (324 k-points, 4 steps) and 53 s (128 k-points, spin-polarised, 5 steps) on 4 vCPUs (Intel Xeon 6975P-C).", "r²SCAN+rVV10 relaxation (8 atoms, 128 k-points, spin-polarised, 5 steps): 5 s on one H100 GPU.", "r²SCAN+rVV10 single point with band energies (8 atoms, 144 k-points, bands at 236 k-points): 34 s on 16 vCPUs (Intel Xeon).", "Together these used 21 vCPU-minutes and 5 s of an H100."]}}